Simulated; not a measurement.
{"formula": "NaSi", "space_group": "C2/c", "property": "band gap", "method": {"name": "HSE06, without phonons or spin–orbit coupling, but for the values that name the coupling", "program": "dft", "known_error": "In our tests on 150 semiconductors to which it gave 1 to 4 eV, HSE06 missed the measured gap by 0.3 eV on average, and was up to about 1 eV too narrow in ionic ones."}, "notes": ["HSE06's band edges were sought on its k-mesh, at points where the ground state's bands lie at or near their edges, and where its own levels pointed to a narrower gap. So a place that symmetry doesn't fix is usually taken from those bands, and is only rough.", "Coordinates of k are in the reciprocal axes of the conventional cell."], "caution": "The crystal's structure or ground state is in some doubt; see the notes after the results.", "values": {"band_gap_eV": 1.68, "gap_type": "indirect", "valence_top_at": "near k = (0.25, 0.5, −0.25)", "conduction_bottom_at": "zone-boundary point k = (1, 0, 0)", "least_direct_gap_eV": 1.77, "least_direct_gap_at": "near k = (0.56, 0.51, −0.34)", "band_gap_with_spin_orbit_eV": 1.68}, "structure": {"cell": {"a": 12.094, "b": 6.429, "c": 11.061, "beta": 118.25}, "sites": [["Na", "8f", 0.1455, 0.1643, 0.1439], ["Na", "8f", 0.1348, 0.4093, 0.4563], ["Si", "8f", 0.0644, 0.3027, 0.6912], ["Si", "8f", 0.0951, 0.0444, 0.8583]], "relaxed_in": "r²SCAN", "starting_structure": "a calculated one from the Materials Project"}, "ground_state": {"method": "r²SCAN", "program": "dft", "energy_above_hull_meV_per_atom": 0, "band_gap_eV": 1.49, "magnetic_order": "none"}, "notes_on_the_results": {"notes": ["Spin–orbit coupling doesn't change the gap in r²SCAN on this structure, and so is taken not to change HSE06's.", "The remaining notes are on the crystal's structure and ground state.", "The crystal's relaxation moved far from the starting structure."]}, "run_times": {"this_property": ["HSE06 single point with band energies (16 atoms, 60 k-points, bands at 7 k-points): 29 s on 32 vCPUs (AMD EPYC).", "r²SCAN+SOC single point with band energies (16 atoms, 24 k-points, with a search for the band edges over many further k-points): 25 s on 16 vCPUs (AMD EPYC).", "Together these used 22 vCPU-minutes.", "Of these, the runs added for a study of the band edges with spin–orbit coupling (methods run: r²SCAN+SOC) used 6.7 vCPU-minutes.", "A calculation may also rest on runs that weren't added for it."]}}